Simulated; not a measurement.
{"formula": "Y2Zr2O5Se2", "space_group": "I4/mmm", "property": "relaxed structure and formation energy", "method": {"name": "r²SCAN", "program": "dft", "known_error": "On oxides and halides in our tests, it missed measured formation enthalpies by 0.07 eV per atom and volumes by 1% on average. Its competing phases and elements may have used any of our builds. Put on one zero, their energies agreed within 0.13 meV per atom in nine of ten, but about one magnetic run in fifty ended in another state."}, "notes": ["A learned potential took the relaxation's first steps, and DFT finished it. No distortion of lower symmetry was looked for, except any that an order of spins or orbitals brings, so the crystal may be unstable against one.", "The hull is built from a list of measured and predicted phases of these elements, in the same method. Most of those were relaxed by a learned potential and then loosely by DFT, which in a few left the potential's cell as it was.", "In our tests the cohesive energies of 22 transition metals missed by 0.4 eV per atom on average, and a compound carries its elements' errors in proportion.", "A label such as O1 counts that element's sites, in the structure's order.", "Our list of phases has no other structure of this formula, so none was compared.", "The gap in r²SCAN is typically 20 to 30% too narrow, by our tests."], "values": {"formation_energy_eV_per_atom": -3.275, "energy_above_hull_meV_per_atom": 43, "cohesive_energy_eV_per_atom": 6.81, "band_gap_eV": 2.09, "gap_is_direct": true, "least_direct_gap_eV": 2.09, "density_g_per_cm3": 5.18, "volume_Å3_per_atom": 17.43, "magnetic_order": "none", "dimensions_of_bonding": 3, "is_polar": false, "nearest_neighbours_Å": {"Zr–O": 1.96, "Y–O": 2.5, "Y–Se": 2.97}, "neighbours": {"Y": "4 O at 2.50 Å and 5 Se (4 at 2.97 and 1 at 3.10 Å)", "Zr": "5 O (1 at 1.96 and 4 at 2.07 Å) and 1 Se at 3.11 Å [ZrO₅Se octahedron, uneven bonds, angles 73 to 107°]", "O1": "2 Zr at 1.96 Å (180° apart)", "O2": "2 Zr at 2.07 Å (146° apart) and 2 Y at 2.50 Å", "Se": "5 Y (4 at 2.97 and 1 at 3.10 Å) and 1 Zr at 3.11 Å"}, "shortest_distances_of_other_pairs_Å": {"Y–Zr": 3.51, "Zr–Zr": 3.92, "Y–Y": 3.96}, "lowest_mixture_of_other_formulas": [{"formula": "ZrO2", "space_group": "P2_1/c", "share_of_atoms": 0.545, "formation_energy_eV_per_atom": -3.742, "structure_is_from": "the Materials Project"}, {"formula": "Y2Se3", "space_group": "Fddd", "share_of_atoms": 0.227, "formation_energy_eV_per_atom": -2.198, "structure_is_from": "the Materials Project"}, {"formula": "Y2O2Se", "space_group": "P-3m1", "share_of_atoms": 0.227, "formation_energy_eV_per_atom": -3.421, "structure_is_from": "the Materials Project"}], "energy_above_that_mixture_meV_per_atom": 43}, "structure": {"cell": {"a": 3.957, "c": 24.482}, "sites": [["Y", "4e", 0, 0, 0.3334], ["Zr", "4e", 0, 0, 0.08], ["O", "2a", 0, 0, 0], ["O", "8g", 0, 0.5, 0.1044], ["Se", "4e", 0, 0, 0.2069]], "relaxed_in": "r²SCAN", "before_relaxation": {"source": "a calculated one from the Alexandria database", "space_group": "I4/mmm", "cell": {"a": 3.994, "c": 24.656}, "sites": [["Y", "4e", 0, 0, 0.3326], ["Zr", "4e", 0, 0, 0.0804], ["O", "2a", 0, 0, 0], ["O", "8g", 0, 0.5, 0.1051], ["Se", "4e", 0, 0, 0.2078]]}}, "notes_on_the_results": {"notes": ["Through its 4 O and 5 Se, Y shares faces with 4 Y and 4 Zr, edges with 4 Y, and corners with 4 Y and 1 Zr. Through its 5 O and 1 Se, Zr shares faces with 4 Y, and corners with 1 Y and 5 Zr (Zr–O–Zr 146 to 180°).", "The formation energy is relative to hcp Y (ferromagnetic in r²SCAN, unlike the real metal; the moments lower that metal by about 40 meV per Y atom), ω-Zr (lower in r²SCAN than its usual form), O₂ molecules and trigonal Se.", "No moments survive from a start with parallel spins.", "The band gap is direct, at Γ."]}, "run_times": {"relaxation_and_ground_state": ["The learned potential PET-MAD, first guess at the structure, which DFT may not use (11 atoms): 23 s on 4 vCPUs (AMD EPYC).", "r²SCAN single point, 2 runs (11 atoms): 10 s (200 k-points) and 11 s (49 k-points, spin-polarised) on 4 vCPUs (AMD EPYC).", "r²SCAN relaxation (11 atoms, 49 k-points, 5 steps): 11 s on 4 vCPUs (AMD EPYC).", "r²SCAN single point with band energies, 2 runs (11 atoms, 49 k-points): 7 s (bands at 3 k-points) and 11 s (bands at 44 k-points) on 4 vCPUs (AMD EPYC).", "Together these used 4.9 vCPU-minutes."]}}